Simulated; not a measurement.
{"material": "amorphous Ta₉₃Ti₇ oxide", "nominal_atomic_percent": {"O": 71.14, "Ta": 26.84, "Ti": 2.02}, "how_its_cells_were_made": "The learned potential PET-MAD-S 1.6 cooled 6 melts of about 97 atoms (starting temperature 4000 to 4500 K) at 89 to 99 K/ps, with its pressure corrected to DFT's, to 45% of their starting temperature, and then to 300 K in a few ps. VASP, in r²SCAN+rVV10 without spin, then relaxed each glass's atoms and volume at 0 K. Springs kept the hot anions from pairing. So fast a quench leaves more disorder than a real glass has, and the composition may really crystallise or unmix.", "cell": "Number 1 of 6. One cell's values scatter about the glass's.", "atoms_in_the_cell": {"O": 69, "Ta": 26, "Ti": 2}, "structure": {"method": "A learned potential's quench, last relaxed in r²SCAN+rVV10 by our DFT code.", "cubic_cell_side_angstrom": 11.055, "positions_angstrom": {"O": [[2.74, 0.59, 4.11], [2.55, 3.9, 7.83], [1.73, 10.3, 8.28], [9.15, 10.38, 2.96], [6.93, 10.45, 4.64], [8.33, 7.26, 0.14], [9.94, 0.26, 8.39], [8.19, 9.72, 9.9], [5.26, 6.02, 9.72], [6.13, 9.84, 2.22], [7.1, 7.01, 6.43], [5.06, 3.24, 9.34], [8.44, 1.41, 6.65], [3.74, 1.23, 7.79], [7.28, 4.69, 0.29], [2.36, 4.84, 10.86], [4.91, 7.97, 7.92], [8.39, 3.89, 5.69], [3.74, 2.68, 5.77], [2.14, 9.11, 1.69], [1.53, 6.89, 0.92], [7.21, 7.66, 8.97], [4.04, 0.14, 1.76], [1.72, 1.87, 9.44], [7.35, 4.84, 8.22], [0.91, 9.75, 3.86], [2.34, 8.27, 9.74], [10.76, 9.41, 9.8], [1.24, 8.44, 6.8], [10.58, 10.48, 6.16], [10.81, 7.17, 10.43], [5.58, 9.22, 10.86], [1.12, 4.74, 1.97], [9.0, 8.64, 4.9], [1.46, 4.89, 5.59], [9.34, 7.15, 2.74], [6.65, 7.01, 2.12], [0.71, 7.35, 4.0], [3.11, 7.12, 5.48], [4.26, 1.02, 10.59], [9.66, 0.9, 0.1], [7.0, 0.85, 1.2], [1.88, 10.57, 10.9], [4.57, 4.45, 1.16], [8.17, 2.35, 9.13], [3.6, 9.06, 3.63], [4.18, 10.02, 8.82], [0.36, 5.18, 9.09], [10.67, 9.0, 1.44], [7.0, 9.7, 7.25], [7.67, 1.87, 3.69], [7.85, 4.65, 2.98], [10.39, 4.65, 3.98], [4.05, 7.17, 1.69], [9.68, 8.16, 7.87], [10.5, 2.92, 7.62], [1.11, 1.12, 1.82], [6.08, 2.64, 6.94], [9.86, 5.23, 0.92], [0.14, 3.33, 10.69], [9.78, 2.72, 2.19], [5.88, 8.06, 4.48], [2.93, 5.33, 3.42], [4.82, 5.11, 6.99], [3.17, 9.95, 6.17], [1.28, 1.47, 6.5], [6.5, 0.22, 9.63], [2.6, 6.61, 7.97], [10.23, 2.01, 4.71]], "Ta": [[0.98, 5.45, 3.84], [10.23, 8.68, 3.26], [8.23, 5.94, 1.57], [2.94, 1.01, 5.93], [8.6, 0.62, 9.68], [2.98, 5.53, 6.58], [2.98, 8.59, 8.04], [7.52, 0.15, 3.04], [10.99, 9.56, 7.77], [5.33, 8.16, 2.7], [10.32, 1.31, 6.37], [3.02, 5.56, 1.52], [0.86, 3.44, 8.73], [8.91, 3.4, 3.88], [2.83, 0.39, 9.55], [7.8, 3.1, 7.31], [5.53, 10.99, 0.48], [0.46, 5.41, 0.01], [2.32, 10.85, 2.39], [5.58, 4.5, 10.65], [6.22, 6.3, 7.91], [9.17, 8.08, 9.77], [2.29, 8.76, 4.88], [1.07, 8.69, 0.16], [6.14, 9.38, 8.97], [7.29, 8.78, 5.59]], "Ti": [[4.4, 2.96, 7.62], [10.82, 2.07, 0.98]]}}, "density": {"method": "The volume that VASP's r²SCAN+rVV10 gave after the learned potential's quench.", "known_error": "It was 4% from the measured density (root mean square) in 45 oxide glasses and dense films.", "g_per_cm3": 7.26}, "thermal_conductivity": {"method": "Calculated by the harmonic theory of Allen and Feldman, in r²SCAN+rVV10 without spin, by our plane-wave PAW DFT code. That relaxed the cell's atoms again at its volume, to 0.003 eV/Å, and found its force constants by perturbation theory, at 500 eV and Γ. They were interpolated to 4×4×4 wavevectors, with the long-ranged forces of the Born charges. A mode's diffusivity sums its couplings to the others by the heat flux, and we gave that sum's delta function a Gaussian's standard deviation of 1.2 meV, which is four spacings of the lower half of the modes. The modes have Bose–Einstein statistics, and the structure is frozen at every temperature. Anharmonicity, the long free paths of sound waves, any electrons' heat and a film's interfaces are left out.", "known_error": "It usually reads low, and it failed its check on films. For about 55 bulk oxide glasses at room temperature, it gave a median 0.8 of the measured value, and 0.65 to 1.1 for eight in ten. About a quarter of those were measured as diffusivities, which we multiplied by our own heat capacities. For 19 oxide and nitride films the median was 0.8 too, but that range was 0.5 to 1.6, and it predicted the changes between one laboratory's films no better than assuming none. In–Zn and In–Ga–Zn oxides read 0.45 to 0.75, and no oxide of Hf or Zr could be checked. Other temperatures are nearly unchecked, and the cold values can be much lower still, as Si₃N₄'s was at 100 K.", "at_300_k_w_per_m_k": 0.66, "along_x_y_and_z_at_300_k_w_per_m_k": [0.68, 0.62, 0.68], "by_temperature_w_per_m_k": {"100 K": 0.35, "150 K": 0.468, "200 K": 0.552, "250 K": 0.614, "300 K": 0.66, "400 K": 0.72, "500 K": 0.756, "600 K": 0.778}}, "dielectric_response": {"method": "Perturbation theory in r²SCAN+rVV10 by our DFT code, on a shifted 2×2×2 mesh, with the ions' part from the harmonic modes at Γ. One soft mode can dominate that part in a cell.", "known_error": "These weren't themselves checked against measurements. In 356 oxide cells both constants were a median 2% above those of a method in VASP, whose static constant erred by about 25% against measured oxides. That one was 1.6 to 1.8 times too high for five of nine films with much La or Zr, and only 0.4 to 0.6 of the four highest measured constants, those of Nb₂O₅, SrTa₂O₆, LaLuO₃ and a bismuth borate.", "electronic_dielectric_constant": 4.34, "static_dielectric_constant": 20.3, "mean_born_charges_e": {"O": -2.5, "Ta": 6.22, "Ti": 5.29}}, "run_times": ["r²SCAN+rVV10 relaxation, perturbation theory with a field and Allen–Feldman sums in our DFT code (97 atoms): 556 s on 16 vCPUs (AMD EPYC)."]}